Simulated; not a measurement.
{"formula": "C2H12Cl2N8O10Sr", "space_group": "P-1", "property": "spin–orbit splittings at the band edges", "method": {"name": "r²SCAN with spin–orbit coupling", "program": "dft", "known_error": "In our tests on 11 semiconductors with no atom heavier than tellurium, r²SCAN's split-off energies were typically 5% under the measured ones (in Carrier and Wei, arXiv:cond-mat/0403409), while its gaps are usually too narrow, and its spin splittings have had only one test against measurement (Sakano et al., arXiv:1205.3005)."}, "notes": ["The bands, and so the gap, were made self-consistent with spin–orbit coupling, with no atom moved.", "The crystal has an inversion, which with time reversal keeps every level twofold, so no band's spins are split.", "Coordinates of k are in the reciprocal axes of the conventional cell.", "The remaining notes are on the crystal's structure and ground state.", "The gap in r²SCAN+rVV10 is typically 20 to 30% too narrow, by our tests."], "structure": {"cell": {"a": 8.733, "b": 9.646, "c": 10.092, "alpha": 107.52, "beta": 107.6, "gamma": 104.94}, "sites": [["Sr", "2i", 0.2464, 0.4832, 0.5015], ["C", "2i", 0.108, 0.5503, 0.7866], ["C", "2i", 0.3725, 0.1956, 0.3373], ["O", "2i", 0.0584, 0.5259, 0.6488], ["O", "2i", 0.2069, -0.0121, 0.9175], ["O", "2i", 0.2126, 0.1081, 0.746], ["O", "2i", 0.2375, 0.795, 0.1981], ["O", "2i", 0.2638, 0.7046, 0.3929], ["O", "2i", 0.3048, 0.2667, 1.0076], ["O", "2i", 0.3525, 0.5982, 0.1986], ["O", "2i", 0.4323, 0.3413, 0.412], ["O", "2i", 0.4776, 0.1367, 0.93], ["O", "2i", 0.4835, 0.1397, 0.6155], ["N", "2i", 0.0351, 0.6171, 0.8752], ["N", "2i", 0.0871, 0.3247, 0.1885], ["N", "2i", 0.1506, 0.1624, 0.427], ["N", "2i", 0.2154, 0.0999, 0.3197], ["N", "2i", 0.2349, 0.5082, 0.8564], ["N", "2i", 0.3354, 0.4603, 0.7807], ["N", "2i", 0.3831, 0.789, 0.722], ["N", "2i", 0.454, 0.1228, 0.2648], ["H", "2i", 0.0202, 0.0984, 0.3768], ["H", "2i", 0.0283, 0.2058, 0.1505], ["H", "2i", 0.1019, 0.6664, 0.9905], ["H", "2i", 0.1811, 0.3462, 0.1493], ["H", "2i", 0.2019, 0.1412, 0.5206], ["H", "2i", 0.1947, -0.0163, 0.2867], ["H", "2i", 0.2768, 0.5356, 0.9699], ["H", "2i", 0.2961, 0.8305, 0.6721], ["H", "2i", 0.33, 0.3525, 0.7772], ["H", "2i", 0.3898, 0.8117, 0.8295], ["H", "2i", 0.4064, 0.004, 0.2094], ["H", "2i", 0.4613, 0.5376, 0.8426], ["Cl", "2i", 0.3006, 0.1242, 0.9009], ["Cl", "2i", 0.3455, 0.7401, 0.2953]], "relaxed_in": "r²SCAN+rVV10", "starting_structure": "a measured one from the Crystallography Open Database"}, "values": {"r²SCAN_gap_without_the_coupling_eV": 5.34, "r²SCAN_gap_with_the_coupling_eV": 5.34, "valence_top_at": "zone-boundary point k = (0, 0, 0.5)", "conduction_bottom_at": "Γ", "valence_spin_splitting_meV": 0, "valence_spin_splitting_coefficient_α_eV_Å": 0, "conduction_spin_splitting_meV": 0, "conduction_spin_splitting_coefficient_α_eV_Å": 0}, "ground_state": {"method": "r²SCAN+rVV10", "program": "dft", "energy_above_hull_meV_per_atom": 604, "magnetic_order": "none"}, "notes_on_the_results": {"notes": ["Without the coupling, neither edge is a threefold level that lies clear of the other bands, so no split-off energy is given."]}, "run_times": {"this_property": ["r²SCAN single point, 2 runs (70 atoms): 13 s (18 k-points) and 45 s (80 k-points) on 16 vCPUs (AMD EPYC).", "r²SCAN single point with band energies, 2 runs (70 atoms, 18 k-points): 17 s (bands at 14 k-points) and 37 s (bands at 68 k-points) on 16 vCPUs (AMD EPYC).", "r²SCAN+SOC single point with band energies (70 atoms, 18 k-points, with a search for the band edges over many further k-points): 44 s on 16 vCPUs (AMD EPYC).", "Together these used 42 vCPU-minutes."]}}